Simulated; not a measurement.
{"step": "N2H4* → NH2NH* + H*", "covered_by": "acac*, 3 in the cell, or 1.8 a nm²", "abbreviations": {"acac": "acetylacetonate, C5H7O2"}, "face": "Ru(10-15)", "about": "Part of a network of reactions for the thermal atomic layer deposition of Ru on itself. The slab was cut from the crystal at rev-vdW-DF2's lattice (a = 2.711, c = 4.276 Å), and is 7.2 Å thick, with its lowest 50% of atoms held. It has narrow (0001) terraces, between steps of both close-packed sorts. In rev-vdW-DF2's tests of this slab with Cl, CO and an adatom, a finer k-mesh than the energies' moved an energy of adsorption by up to 0.01 eV (0.6%), a wider cell (where the site was the same) by 0.01 eV (0.6%), and more held layers by 0.13 eV (7.0%), where the percentages are of those energies' mean size.", "method": "Plane-wave PAW DFT in our DFT code. rev-vdW-DF2 made the structures and vibrations, from starts that learned potentials proposed, and r²SCAN+rVV10, optB88-vdW and RPBE are single points on those structures. optB88-vdW is close kin to rev-vdW-DF2, so their agreement shows little. RPBE has no dispersion, so it binds large fragments too weakly, to the slab and to each other. A star marks what is adsorbed. Energies are electronic, with no zero-point energy unless they say so. PET-MAD ran with D3 dispersion. The slab is Ru100, with its lowest 50 atoms held, in a cell of 1.69 nm² by 25 Å, with a dipole correction. Its k-mesh is 2×2 shifted for structures and 2×2 shifted for energies, which are extrapolated from a Gaussian smearing of 0.2 eV. Each energy had a search for lower electronic states. rev-vdW-DF2's also tested for a magnet, and the other methods have spin only where it found one. In a bond or a structure the slab's atoms are marked (s) and the layer's (l), and z is from the slab's highest atom under the layer alone. Atoms count as bonded within 1.22 times the sum of their covalent radii plus 0.1 Å, and hollows of different stacking aren't told apart. Wavenumbers are with the slab held still, so by the reduced mass the stretch of a bond to one of its atoms is too low, by up to about half where that atom is much the lighter. The layer is held still too, so the stretch of a heavy atom's bond to one of its light atoms can be several times too low. The layer's copies are spectators, and whatever the equation names is added to them. Every structure has that same count, which stay whole on the slab but are arranged anew, and its energy is taken against the layer alone, as its own search arranged it, which needn't be the lowest way. What is added can squeeze the spectators into the rest of a small cell, which can cost more than on a wide face at this coverage. Only a metal atom that is added, bare or in a complex, may bond to spectators, and not if one of its ligands is their like. Any other bond to one counts as another species, and so as another step. Whether such a layer would form, or last at a process's temperature, isn't tested here. Each reactant and product is at its lowest found, in a cell of its own with the whole layer.", "the_layer_alone_in_rev-vdW-DF2": {"copies_by_their_bonds": {"C to 1 Ru (×2); O to 1 Ru; O to 2 Ru": 1, "O to 2 Ru (×2)": 1, "C to 1 Ru (×2); O to 1 Ru (×2)": 1}}, "search": "The learned potential PET-MAD began 18 scans and 40 guesses with the bonds half made, tried tops in 64 further arrangements of the spectators, and refined the lowest. Another search began from a low pose of N2H4* that DFT had relaxed. DFT tried only the lowest few paths, and a lower one may exist. Moves between sites, of the spectators too, are taken to be faster than the step.", "known_errors": ["Against 15 barriers of small molecules on Ru, Rh, Ir and NiAl, derived from measurements (three are those of functionals that match molecular beams, one of them RPBE), the mean absolute error was 0.41 eV (46% of the mean size) in rev-vdW-DF2, 0.50 (55%) in r²SCAN+rVV10, 0.35 (39%) in optB88-vdW and 0.16 (18%) in RPBE. On average rev-vdW-DF2 put the 7 from the gas 0.56 eV (77%) too low, the 5 splittings on the surface 0.29 eV (31%) too low and the 3 recombinations 0.28 eV (22%) too high. In rev-vdW-DF2, 29 differences between them of over 0.2 eV (0.87 on average) were 58% off, and 86% had the right sign. So rev-vdW-DF2 missed our pass mark (0.2 eV and 25%, with differences under 50% off and 85% right in sign). RPBE met it. Trends between faces are barely tested. No measured case had a halogen, a precursor or a large ligand, or was on Mo or a silicide.", "That check is of clean faces. Among spectators only two values were checked, water's binding among O on Ru and CO's barrier to burning among O on Rh (with 0.44 of a layer, against the measured 0.5), and the mean absolute error was 0.18 eV (20% of the mean size) in rev-vdW-DF2, 0.33 (37%) in r²SCAN+rVV10, 0.18 (21%) in optB88-vdW and 0.27 (30%) in RPBE. These are too few for a pass.", "A lower arrangement may exist. A fragment that is no step's reactant has seldom had such a start.", "Of 161 random states and tops on covered faces, a search twice as long from another seed found one lower by over 0.1 eV for 29 (18%), by 1.12 eV at most, and only a higher one for 25. It found one for 1 of the 2 that had none.", "In 14 random cases with no spin in the narrower cells, VASP's r²SCAN+rVV10 gave the saddles' heights over their two ends within 0.008 eV of this program's on average (1.0% of their mean size), and 0.04 eV at worst."], "outcome": "The top is a saddle that was converged on DFT's forces, with a negative curvature along its mode. DFT relaxations from its two sides gave the structures before and after it. Those could stop at 0.05 eV/Å, so either may be a shelf and no true minimum.", "top_above_the_reactants_eV": {"covered": {"rev-vdW-DF2": 0.86, "r²SCAN+rVV10": 0.92, "optB88-vdW": 0.94, "RPBE": 1.06, "range": "0.20 eV, 21% of their mean size (0.08 eV without RPBE)"}, "clean": {"rev-vdW-DF2": 0.68, "r²SCAN+rVV10": 0.74, "optB88-vdW": 0.71, "RPBE": 0.81}}, "top_above_the_free_molecule_eV": {"covered": {"rev-vdW-DF2": -1.69, "r²SCAN+rVV10": -1.88, "optB88-vdW": -1.51, "RPBE": -0.19, "range": "1.69 eV, 128% of their mean size (0.37 eV without RPBE)", "signs": "agree"}, "clean": {"rev-vdW-DF2": -1.37, "r²SCAN+rVV10": -1.5, "optB88-vdW": -1.28, "RPBE": -0.39}}, "top_above_the_products_eV": {"covered": {"rev-vdW-DF2": 1.01, "r²SCAN+rVV10": 1.16, "optB88-vdW": 1.0, "RPBE": 1.08, "range": "0.16 eV, 15% of their mean size (0.16 eV without RPBE)"}, "clean": {"rev-vdW-DF2": 1.23, "r²SCAN+rVV10": 1.36, "optB88-vdW": 1.23, "RPBE": 1.21}}, "reaction_energy_eV": {"covered": {"rev-vdW-DF2": -0.15, "r²SCAN+rVV10": -0.23, "optB88-vdW": -0.06, "RPBE": -0.01, "range": "0.22 eV, 196% of their mean size (0.17 eV without RPBE)", "signs": "too near zero to tell"}, "clean": {"rev-vdW-DF2": -0.56, "r²SCAN+rVV10": -0.62, "optB88-vdW": -0.52, "RPBE": -0.41}}, "rise_of_the_top_from_the_clean_face_eV": {"rev-vdW-DF2": -0.32, "r²SCAN+rVV10": -0.38, "optB88-vdW": -0.22, "RPBE": 0.2, "range": "0.58 eV, 207% of their mean size (0.16 eV without RPBE)", "signs": "differ, but only by RPBE's"}, "rates": {"about": "By transition-state theory, at kT/h over the highest in free energy of the top and the two sides, with no tunnelling, diffusion or count of equivalent paths. Where two fragments meet, a constant is per site, and is to be multiplied by both coverages. The adsorbate's atoms vibrate harmonically on a rigid slab, with imaginary modes and those under 50 cm⁻¹ raised to that, which understates the entropy of what is loosely bound. They leave out the layer's own vibrations and the entropy of its arrangements.", "°C": [200, 300, 400], "forward": {"rev-vdW-DF2_zero_point_change_to_the_top_eV": -0.25, "rev-vdW-DF2_prefactor_over_the_top_at_300_°C_per_s": "5.0e+12", "log10_rate_constant_per_s": {"rev-vdW-DF2": [6.1, 7.3, 8.2], "r²SCAN+rVV10": [5.4, 6.8, 7.7], "optB88-vdW": [5.3, 6.6, 7.6], "RPBE": [3.9, 5.5, 6.7], "range": [2.2, 1.8, 1.5], "range_without_RPBE": [0.8, 0.7, 0.6]}}, "backward": {"rev-vdW-DF2_zero_point_change_to_the_top_eV": -0.08, "rev-vdW-DF2_prefactor_over_the_top_at_300_°C_per_s": "7.5e+12", "log10_rate_constant_per_s": {"rev-vdW-DF2": [2.9, 4.7, 5.9], "r²SCAN+rVV10": [1.3, 3.4, 4.8], "optB88-vdW": [3.0, 4.8, 6.0], "RPBE": [2.1, 4.1, 5.4], "range": [1.7, 1.4, 1.2], "range_without_RPBE": [1.7, 1.4, 1.2]}}, "from_the_gas": {"about": "Of an ideal gas that is trapped at every collision, and then either leaves or takes this step, on 15 sites a nm². It assumes a free way to where the path begins, which may be a ready hole in the layer, so the real chance may be orders of magnitude lower.", "collisions_per_site_and_s_at_10_Pa": [14000.0, 13000.0, 12000.0], "log10_chance_per_collision_if_the_way_in_is_free": {"rev-vdW-DF2": [0.0, 0.0, 0.0], "r²SCAN+rVV10": [0.0, 0.0, 0.0], "optB88-vdW": [0.0, 0.0, 0.0], "RPBE": [-0.9, -1.4, -1.7], "range": [0.9, 1.4, 1.7], "range_without_RPBE": [0.0, 0.0, 0.0]}}}, "in_rev-vdW-DF2": {"apart": {"N2H4*": "N to 1 Ru (×2)", "H*": "H to 3 Ru", "NH2NH*": "N to 2 Ru; N to 1 Ru"}, "along_the_path": {"before": {"eV_against_the_top_on_the_structures_mesh": -0.86, "parting_N4–H6_Å": 1.03, "bonded": "N to 1 Ru (×2)"}, "top": {"eV_against_the_top_on_the_structures_mesh": 0.0, "parting_N4–H6_Å": 1.53, "bonded": "N to 1 Ru (×2); H to 1 Ru"}, "after": {"eV_against_the_top_on_the_structures_mesh": -0.78, "parting_N4–H6_Å": 2.94, "bonded": "N to 1 Ru (×2); H to 3 Ru"}}, "at_the_top": {"bonds_to_the_slab_Å": {"N1–Ru(s)": [2.18], "N4–Ru(s)": [2.03], "H6–Ru(s)": [2.0]}, "own_bonds_Å": {"N1–H2": 1.03, "N1–H3": 1.05, "N1–N4": 1.44, "N4–H5": 1.03}, "bader_charge_e": -0.11, "bader_charges_e": {"N1": -0.73, "H2": 0.38, "H3": 0.47, "N4": -0.68, "H5": 0.39, "H6": 0.07}, "work_function_eV": {"the_layer_alone": 4.04, "with_it": 4.11}, "wavenumbers_cm-1": "1193i 181 210 275 362 413 487 641 717 820 941 1098 1262 1277 1564 2875 3331 3354", "to_the_nearest_spectators_Å": ["H3–O(l) 1.69", "N4–O(l) 3.91", "H5–O(l) 4.03"], "structure_Å": "N1 0.00 0.00 1.63; H2 0.37 0.35 2.52; H3 -1.05 -0.04 1.63; N4 0.53 -1.31 1.35; H5 0.26 -2.02 2.04; H6 -0.27 -1.66 0.09; Ru(s) 0.71 1.17 -0.06; Ru(s) 1.99 -1.19 -0.06; Ru(s) -0.03 -0.76 -1.68; O(l) -2.60 -0.54 1.21; O(l) 3.04 -4.27 1.83; O(l) -2.05 -5.31 1.79"}}, "notes": ["Some of the clean face's values are from a cell of another width."], "doubts": ["The barrier to getting through the layer from the gas has no estimate here, and may be what limits this step."], "run_times": ["a search for a fragment's layers with the learned potential PET-MAD (240 atoms): 7,437 s on 16 vCPUs (AMD EPYC).", "anneals by molecular dynamics, and relaxations with a learned potential, and not DFT (142 atoms): 126 s on one shared H100.", "relaxations with a learned potential, and not DFT (142 atoms): 3 s on one shared H100.", "rev-vdW-DF2 relaxation of a slab in our DFT code, 4 runs (142 atoms): 330 to 714 s each on 16 vCPUs (AMD EPYC).", "rev-vdW-DF2 single point on a slab in our DFT code, with a search for lower electronic states, 4 runs (142 to 148 atoms): 78 to 1,013 s each on 16 vCPUs (AMD EPYC, Intel Xeon).", "a search for a fragment's poses with the learned potential PET-MAD (106 atoms): 258 s on 16 vCPUs (AMD EPYC).", "a search for a step's saddles with the learned potential PET-MAD, 3 runs (106 to 148 atoms): 993 to 2,463 s each on 16 vCPUs (AMD EPYC, Intel Xeon).", "a search for a fragment's poses among spectators with the learned potential PET-MAD (148 atoms): 1,572 s on 16 vCPUs (Intel Xeon).", "rev-vdW-DF2 search for a saddle and its ends in our DFT code, with the learned potential PET-MAD choosing the steps, 2 runs (148 atoms): 2,594 to 5,414 s each on 16 vCPUs (AMD EPYC, Intel Xeon).", "r²SCAN+rVV10 single point on a slab in our DFT code, with a search for lower electronic states, 2 runs (142 to 148 atoms): 510 to 1,121 s each on 16 vCPUs (Intel Xeon).", "optB88-vdW single point on a slab in our DFT code, with a search for lower electronic states, 2 runs (142 to 148 atoms): 75 to 242 s each on 16 vCPUs (AMD EPYC, Intel Xeon).", "RPBE single point on a slab in our DFT code, with a search for lower electronic states, 2 runs (142 to 148 atoms): 64 to 156 s each on 16 vCPUs (AMD EPYC, Intel Xeon).", "rev-vdW-DF2 force constants of an adsorbate by finite differences in our DFT code (148 atoms): 1,217 s on 16 vCPUs (AMD EPYC)."]}